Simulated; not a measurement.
{"formula": "BaAu9Zn3", "space_group": "C2/m", "property": "electric field gradients and quadrupole couplings", "method": {"name": "r²SCAN", "program": "dft", "known_error": "These runs use's own PAW data, which differ from the ground state's."}, "notes": ["The gradients are for atoms at rest. Vzz is the tensor's principal value of largest size. A coupling is the size of eQVzz/h, for the isotope's tabulated quadrupole moment Q (Stone, IAEA, INDC(NDS)-0833, 2021). A site's number counts its element's sites in the structure's order.", "Spin–orbit coupling is left out, which can move the gradients at and beside Au. In our tests it moved some heavy elements' by next to nothing, and Bi's in Bi₂Se₃ by over half."], "caution": "Some of these results are doubtful; see the notes after them.", "structure": {"cell": {"a": 5.429, "b": 13.734, "c": 6.861, "beta": 108.64}, "sites": [["Ba", "2a", 0, 0, 0], ["Au", "2c", 0, 0, 0.5], ["Au", "8j", 0.0825, 0.3856, 0.2237], ["Au", "8j", 0.1348, 0.1789, 0.3366], ["Zn", "2d", 0, 0.5, 0.5], ["Zn", "4e", 0.25, 0.25, 0]], "relaxed_in": "r²SCAN", "starting_structure": "a calculated one from the Alexandria database"}, "values": {"sites": {"Ba": {"Vzz_1e21_V_per_m2": 0.74, "asymmetry": 0.73, "isotope": "137Ba", "quadrupole_coupling_size_MHz": 4.22, "highest_NQR_line_MHz": 2.29}, "Au1": {"Vzz_1e21_V_per_m2": 23.3, "asymmetry": 0.1, "Vzz_axis": "at 60° to its shortest bond (to Zn)", "isotope": "197Au", "quadrupole_coupling_size_MHz": 308, "highest_NQR_line_MHz": 154}, "Au2": {"Vzz_1e21_V_per_m2": -10.2, "asymmetry": 0.21, "Vzz_axis": "at 37° to its shortest bond (to Zn)", "isotope": "197Au", "quadrupole_coupling_size_MHz": 135, "highest_NQR_line_MHz": 67.9}, "Au3": {"Vzz_1e21_V_per_m2": 11.5, "asymmetry": 0.83, "Vzz_axis": "towards a neighbouring Au", "isotope": "197Au", "quadrupole_coupling_size_MHz": 153, "highest_NQR_line_MHz": 84.7}, "Zn1": {"Vzz_1e21_V_per_m2": -6.27, "asymmetry": 0.51, "isotope": "67Zn", "quadrupole_coupling_size_MHz": 18.5, "highest_NQR_line_MHz": 5.3}, "Zn2": {"Vzz_1e21_V_per_m2": 2.91, "asymmetry": 0.42, "isotope": "67Zn", "quadrupole_coupling_size_MHz": 8.57, "highest_NQR_line_MHz": 2.49}}}, "ground_state": {"method": "r²SCAN", "program": "dft", "energy_above_hull_meV_per_atom": 33, "magnetic_order": "none"}, "notes_on_the_results": {"notes": ["By Löwdin's projections in the DFT code, Au1's d orbitals hold 9.75 electrons, and dxy + dx²−y² − (dxz + dyz)/2 − dz² is −0.01, with z along the axis of Vzz; Au2's d orbitals hold 9.76 electrons, and dxy + dx²−y² − (dxz + dyz)/2 − dz² is +0.02, with z along the axis of Vzz; Au3's d orbitals hold 9.78 electrons, and dxy + dx²−y² − (dxz + dyz)/2 − dz² is +0.01, with z along the axis of Vzz. These counts move charge from anions to cations, so they compare only between sites with like neighbours, and to about 0.03 electron. A positive imbalance makes Vzz more positive, but uneven p orbitals, which aren't counted, often outweigh it.", "The gradient at Au1, Au2 and Au3 is less sure than the known error says. Those of linear gold(I) were 11 to 38% too small, and those of square-planar gold(III) up to 1.9 mm/s off, most of all where the measured one is near zero.", "At Ba, Zn1 and Zn2, a coarser mesh of k-points may change the gradient by up to a quarter, or by 0.04 × 10²¹ V/m² where it is small.", "Where the asymmetry is near 1, Vzz's sign and axis say little."]}, "run_times": {"this_property": ["r²SCAN single point with electric field gradients (13 atoms, 864 k-points): 2.4 min on 16 vCPUs (Intel Xeon).", "r²SCAN single point with electric field gradients on a coarser k-mesh as a check (13 atoms, 420 k-points): 1.9 min on 4 vCPUs (Intel Xeon).", "r²SCAN single point (13 atoms, 420 k-points): 51 s on 16 vCPUs (Intel Xeon).", "Together these used 60 vCPU-minutes."]}}